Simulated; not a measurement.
{"formula": "CaHfO3", "space_group": "P4mm", "property": "Raman spectrum", "method": {"name": "harmonic modes at Γ, from force constants, Born charges and Raman tensors by perturbation theory in r²SCAN, with Placzek's formula for a powder's areas at 532 nm and 300 K, off resonance", "program": "The DFT code, with our own scripts for the modes, their symmetries and their areas", "known_error": "In our tests on 40 insulators, half of 110 measured Raman lines were met within 1.4%, and nine in ten within 7%; the line of largest area was the one that is measured strongest in 8 of 10 crystals (whose spectra we took from memory), and no efficiency was set against a measured one."}, "notes": ["Strongest means of largest area. Widths aren't calculated, and a narrow line may stand taller.", "Only a few kinds of bond are examined in naming a mode's motion, so it may also stretch others.", "Stability away from Γ wasn't calculated.", "The values leave out spin–orbit coupling.", "The remaining notes are on the crystal's structure and ground state.", "The gap in r²SCAN is typically 20 to 30% too narrow, by our tests."], "caution": "The crystal's structure or ground state is in some doubt; see the notes after the results.", "structure": {"cell": {"a": 4.041, "c": 4.233}, "sites": [["Ca", "1a", 0, 0, 0], ["Hf", "1b", 0.5, 0.5, 0.6009], ["O", "1b", 0.5, 0.5, 0.136], ["O", "2c", 0.5, 0, 0.6801]], "relaxed_in": "r²SCAN", "starting_structure": "a guess, made by putting other elements into a known structure and scaling its cell"}, "values": {"lines_allowed_by_symmetry": 8, "strongest_line_cm-1": 76, "strongest_line_percent_of_area": 46, "strongest_line_efficiency_1e-9_per_cm_per_sr": 260, "total_efficiency_1e-9_per_cm_per_sr": 570, "lines": [{"frequency_cm-1": 76, "symmetry": "E", "area_percent_of_strongest": 100, "kinetic_energy_and_motion": "Ca 55%, O 43%"}, {"frequency_cm-1": 196, "symmetry": "A1", "area_percent_of_strongest": 8, "kinetic_energy_and_motion": "Ca 84%"}, {"frequency_cm-1": 219, "symmetry": "E", "area_percent_of_strongest": 34, "kinetic_energy_and_motion": "O 66%, Ca 27%"}, {"frequency_cm-1": 242, "symmetry": "E", "area_percent_of_strongest": 11, "kinetic_energy_and_motion": "O 75%, Hf 22%"}, {"frequency_cm-1": 256, "symmetry": "B1", "area_percent_of_strongest": 11, "kinetic_energy_and_motion": "O 100%"}, {"frequency_cm-1": 295, "symmetry": "A1", "area_percent_of_strongest": 11, "kinetic_energy_and_motion": "O 83%, Hf 17%"}, {"frequency_cm-1": 603, "symmetry": "A1", "area_percent_of_strongest": 27, "kinetic_energy_and_motion": "O 98%; stretches Hf–O"}, {"frequency_cm-1": 617, "symmetry": "E", "area_percent_of_strongest": 17, "kinetic_energy_and_motion": "O 98%; stretches Hf–O"}], "optical_modes_by_where_symmetry_allows_them": {"Raman": "B1", "Raman and infrared": "3A1 + 4E"}, "mean_electronic_permittivity": 3.88}, "ground_state": {"method": "r²SCAN", "program": "dft", "energy_above_hull_meV_per_atom": 131, "magnetic_order": "none"}, "notes_on_the_results": {"notes": ["For the three strongest lines, the sites with at least 15% of the kinetic energy are: Ca (55%) and O1 (42%) in the E line at 76 cm⁻¹; O1 (36%), O2 (30%) and Ca (27%) in the E line at 219 cm⁻¹; O1 (87%) in the A1 line at 603 cm⁻¹. An element's sites are numbered in the structure's order.", "Polar modes are given at their transverse frequencies, with only the Raman area that is scattered within about 15 cm⁻¹ of those. Their longitudinal and oblique waves scatter at other frequencies, up to 778 cm⁻¹, and are left out of the lines, the total and the shares.", "The remaining notes are on the crystal's structure and ground state.", "The crystal's relaxation moved far from the starting structure.", "The crystal lies 131 meV per atom above another structure of this formula, one from the Materials Project in space group Pnma."]}, "run_times": {"this_property": ["r²SCAN DFPT Γ-point phonons, permittivity and Born charges with their ground state (5 atoms, 128 k-points, further k-points of its own for the field's response): 14 s on 4 vCPUs (AMD EPYC).", "r²SCAN DFPT Raman tensors and χ⁽²⁾ with their ground state (5 atoms, 4×4×4 k-mesh, 7×7×7 k-mesh for the density and further k-points of its own for the field's response): 56 s on 16 vCPUs (Intel Xeon).", "Together these used 16 vCPU-minutes."]}}